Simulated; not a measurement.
{"formula": "Ga4SbAs3", "space_group": "P-43m", "property": "self-trapping of a carrier as a small polaron", "of": {"carrier": "hole"}, "method": {"name": "r²SCAN+rVV10 supercell at one k-point, searched from several distortions in PBEsol, with the carrier's self-interaction avoided by taking its energy from an orbital of the distorted, neutral cell and its forces from a run with a twentieth of it", "program": "VASP 6.6.1, with our DFT code for the permittivities", "known_error": "In 34 cases in oxides and halides, of which only three were free holes, it agreed with measurement on whether a carrier traps itself."}, "notes": ["A starting distortion around a single atom was calculated for Ga, As and Sb.", "The values leave out spin–orbit coupling.", "The remaining notes are on the crystal's structure and ground state.", "With spin–orbit coupling a gap in r²SCAN+rVV10 is usually too narrow, so it needn't be nearer the real one than the gap without."], "caution": "The crystal's structure or ground state is in some doubt; see the notes after the results.", "structure": {"cell": {"a": 5.764}, "sites": [["Ga", "4e", 0.2584, 0.2584, 0.2584], ["Sb", "1a", 0, 0, 0], ["As", "3c", 0, 0.5, 0.5]], "relaxed_in": "r²SCAN+rVV10", "starting_structure": "an ordered model of a disordered alloy, made by putting other elements into a structure from the Materials Project or the Crystallography Open Database and relaxing it with the learned potential PET-OMat"}, "values": {"trapping_energy_eV": 0.0}, "ground_state": {"method": "r²SCAN+rVV10", "program": "our DFT code", "energy_above_hull_meV_per_atom": 29, "magnetic_order": "none"}, "notes_on_the_results": {"notes": ["The supercell has 48 atoms, and its images lie 10.0 Å apart. In that cell, at one mean-value k-point, away from Γ, VASP relaxed four starting distortions with PBEsol, in which none bound the hole, and then the likeliest of them with r²SCAN+rVV10. In r²SCAN+rVV10, at that k-point, the undistorted cell's highest filled orbital is 45% on As, 33% on Ga and 22% on Sb, counting only what lies within spheres about the atoms.", "No self-trapped hole was found. From the likeliest starting structure it spread too far to count as localised in both functionals, even when the forces that it exerts on the atoms were artificially increased. So the trapping energy is given as 0. A large polaron, wider than the cell, isn't ruled out.", "The remaining notes are on the crystal's structure and ground state.", "In r²SCAN+rVV10, a gap as narrow as this crystal's is often half the real one, or less."]}, "run_times": {"this_property": ["Our DFT code, r²SCAN single point, 2 runs (8 atoms): 6 s (54 k-points) and 8 s (256 k-points) on 4 vCPUs (AMD EPYC).", "Our DFT code, r²SCAN single point with band energies, 2 runs (8 atoms, 128 k-points): 7 s (bands at 2 k-points) and 14 s (bands at 48 k-points) on 4 vCPUs (AMD EPYC).", "Our DFT code, r²SCAN DFPT permittivity and Born charges with their ground state (8 atoms, 54 k-points): 3.7 min on 4 vCPUs (Intel Xeon Platinum 8259CL).", "Our DFT code, r²SCAN DFPT Γ-point phonons with their ground state (8 atoms, 54 k-points): 6.3 min on 4 vCPUs (AMD EPYC 9R45)."]}}